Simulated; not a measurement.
{"formula": "ScTiCu4Al2", "space_group": "P4/mmm", "property": "plasma frequency and Fermi velocity", "method": {"name": "r²SCAN", "program": "The DFT code and BoltzTraP2 26.3.1", "known_error": "In our tests on 28 metals, its plasma frequencies missed the measured ones by 13% in the median and were mostly too high, most of all in the magnets Fe and FeSn, at 1.7 and 2.6 times the measured."}, "notes": ["BoltzTraP2 interpolated the bands from 180 irreducible k-points. The sums over the Fermi surface are at 300 K, without spin–orbit coupling. The plasma frequency is Drude's, unscreened. All electrons are taken to have one mean free path λ, which isn't calculated. Correlations that make electrons heavier are left out."], "values": {"plasma_frequency_eV": 4.34, "rms_fermi_velocity_1e5_m_per_s": 6.39, "resistivity_times_mean_free_path_1e-16_ohm_m2": 17.0, "lowest_plasma_frequency_eV": 4.31, "highest_plasma_frequency_eV": 4.36, "resistivity_times_mean_free_path_along_best_axis_1e-16_ohm_m2": 16.8, "resistivity_times_mean_free_path_along_worst_axis_1e-16_ohm_m2": 17.6}, "structure": {"cell": {"a": 4.294, "c": 6.054}, "sites": [["Sc", "1a", 0, 0, 0], ["Ti", "1d", 0.5, 0.5, 0.5], ["Cu", "4i", 0, 0.5, 0.2628], ["Al", "1b", 0, 0, 0.5], ["Al", "1c", 0.5, 0.5, 0]], "relaxed_in": "r²SCAN", "starting_structure": "a calculated one from the Open Quantum Materials Database"}, "ground_state": {"method": "r²SCAN", "program": "dft", "energy_above_hull_meV_per_atom": 0, "magnetic_order": "none"}, "notes_on_the_results": {"notes": ["The plasma frequency is 4.36 eV in the ab plane and 4.31 along c, with a root mean square of 4.34. On their own k-mesh, these sums have 0.25 states per eV and atom at the Fermi level.", "The resistivity times λ is 16.8 × 10⁻¹⁶ Ω m² in the ab plane and 17.6 along c, with a harmonic mean of 17.0."]}, "run_times": {"this_property": ["r²SCAN single point with band energies, 2 runs (8 atoms, 392 k-points): 10 s (bands at 75 k-points) and 14 s (bands at 180 k-points) on 4 vCPUs (AMD EPYC).", "r²SCAN single point with band energies (8 atoms, 392 k-points, bands at 320 k-points): 10 s on 16 vCPUs (AMD EPYC).", "BoltzTraP2, band interpolation and Boltzmann transport, 2 runs (8 atoms, 4 bands): 6 s (180 irreducible k-points) and 7 s (75 irreducible k-points) on 4 vCPUs (AMD EPYC).", "Together these used 5.1 vCPU-minutes."]}}